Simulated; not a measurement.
{"formula": "Rb2CuAsCl6", "space_group": "Fm-3m", "property": "refractive index and optical absorption", "method": {"name": "r²SCAN+rVV10 by independent particles, moved to HSE06's gap, without excitons, local fields, phonons or spin–orbit coupling", "program": "dft", "known_error": "In our tests on 54 crystals with direct gaps over 1.2 eV, it missed the refractive index measured below the gap by 3% on average, while Abbe numbers were about a quarter too high, and absorption near the edge was often only half the measured."}, "notes": ["The onsets share the error of HSE06's gap. In our tests on 80 compounds of Cu or Ag, HSE06 missed the measured gap by 0.35 eV on average, and was usually too narrow.", "Coordinates of k are in the reciprocal axes of the conventional cell.", "The remaining notes are on the crystal's structure and ground state.", "r²SCAN binds monovalent Cu in halides too weakly against divalent Cu and the metal, by 0.3 to 0.5 eV for each Cu atom in our tests against measurement. So it makes the real CuCl, CuBr and CuI unstable, and halides with less Cu too stable.", "r²SCAN+rVV10 puts Cu's and Ag's filled d levels too high, so such a compound's gap is typically 1 to 2 eV too narrow, and can close."], "caution": "Some of these results are doubtful; see the notes after them.", "structure": {"cell": {"a": 9.939}, "sites": [["Rb", "8c", 0.25, 0.25, 0.25], ["As", "4a", 0, 0, 0], ["Cu", "4b", 0.5, 0.5, 0.5], ["Cl", "24e", 0.2525, 0, 0]], "relaxed_in": "r²SCAN+rVV10", "starting_structure": "a guess, made by putting other elements into a known structure and scaling its cell"}, "values": {"refractive_index_at_long_wavelengths": 2.37, "electronic_permittivity": 5.62, "refractive_index_at_589_nm": 2.75, "abbe_number": null, "onset_of_direct_absorption_at_1_per_μm_eV": 2.74, "onset_above_band_gap_eV": 1.28, "onset_of_direct_absorption_at_10_per_μm_eV": 2.74, "direct_absorption_at_589_nm_per_μm": 0, "efficiency_of_an_ideal_solar_cell_0.5_μm_thick_by_direct_absorption_percent": 3.7}, "ground_state": {"method": "r²SCAN+rVV10", "program": "dft", "energy_above_hull_meV_per_atom": 18, "magnetic_order": "none"}, "notes_on_the_results": {"notes": ["Every transition is moved up by 0.95 eV, which makes the least direct gap 2.74 eV, as in HSE06. The band gap in HSE06 is 1.46 eV, and without phonons nothing is absorbed between the two.", "The transition across r²SCAN+rVV10's least direct gap, at a point near k = (0.69, 0.5, 0.31), is allowed: its Kane energy 2|p|²/m is 1.13 eV, as a mean over polarisations.", "Up to 10 eV, the mean ε₂, smoothed by 0.1 eV, has peaks of 11 at 3.0 eV, 11 at 3.5 eV and 3.1 at 6.9 eV.", "The index rises by 0.6082 from 656 to 486 nm, for an Abbe number of 2.9, which doesn't count, since the crystal absorbs at or near those wavelengths.", "Sunlight (AM1.5G) offers 30.6 mA/cm² above the band gap of 1.46 eV, of which a film 500 nm thick on a mirror, with no reflection at its front, absorbs 3.6 by direct transitions. With only the radiative loss of a perfect absorber with that gap, a film's efficiency would be 3.7%. With so indirect a gap a real film also absorbs with a phonon's help, as silicon does, and could be far more efficient."]}, "run_times": {"this_property": ["HSE06 single point with band energies (10 atoms, 4×4×4 k-mesh, bands at 1 k-point): 25 s on 16 vCPUs (Intel Xeon).", "r²SCAN+rVV10 single point with independent-particle optics (10 atoms, 5×5×5 k-mesh, 93 bands, k·p interpolation between the k-points): 22 s on 4 vCPUs (Intel Xeon).", "r²SCAN+rVV10 single point with independent-particle optics (10 atoms, 5×5×5 k-mesh, 1 k-point for the optics, 18 empty bands): 17 s on 4 vCPUs (Intel Xeon).", "Together these used 9.3 vCPU-minutes."]}}